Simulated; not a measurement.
{"formula": "YRu2", "space_group": "P6_3/mmc", "property": "relaxed structure and formation energy", "method": {"name": "r²SCAN", "program": "dft", "known_error": "On alloys and other crystals with few anions or none in our tests, it missed measured formation enthalpies by 0.05 eV per atom and volumes by 1.5% on average. Its competing phases and elements may have used one too. Put on one zero, their energies agreed within 0.13 meV per atom in nine of ten, but about one magnetic run in fifty ended in another state."}, "notes": ["A learned potential took the relaxation's first steps, and DFT finished it. No distortion of lower symmetry was looked for, except any that an order of spins or orbitals brings, so the crystal may be unstable against one.", "The hull is built from a list of measured and predicted phases of these elements, in the same method. Most of those were relaxed by a learned potential and then loosely by DFT, which in a few left the potential's cell as it was.", "In our tests the cohesive energies of 22 transition metals missed by 0.4 eV per atom on average, and a compound carries its elements' errors in proportion.", "The states at the Fermi level are averaged over about 0.1 eV.", "A label such as Ru1 counts that element's sites, in the structure's order.", "The formation energy is relative to hcp Y (ferromagnetic in r²SCAN, unlike the real metal; the moments lower it by about 40 meV per atom) and hcp Ru."], "caution": "Some of these results are doubtful; see the notes after them.", "values": {"formation_energy_eV_per_atom": -0.314, "energy_above_hull_meV_per_atom": 0, "cohesive_energy_eV_per_atom": 5.89, "band_gap_eV": 0.0, "states_at_fermi_level_per_eV_per_atom": 1.0, "unenhanced_sommerfeld_coefficient_mJ_per_K2_per_mol_of_atoms": 2.35, "density_g_per_cm3": 9.14, "volume_Å3_per_atom": 17.62, "magnetic_order": "ferromagnetic", "kind_of_order_is_decided_in_this_method": false, "net_moment_μB_per_formula_unit": 0.16, "dimensions_of_bonding": 3, "is_polar": false, "nearest_neighbours_Å": {"Ru–Ru": 2.55, "Y–Ru": 3.08}, "neighbours": {"Y": "12 Ru (9 at 3.08 and 3 at 3.20 Å) and 4 Y (3 at 3.25 and 1 at 3.26 Å)", "Ru1": "6 Ru at 2.72 Å and 6 Y at 3.08 Å [icosahedron]", "Ru2": "6 Ru (2 at 2.55, 2 at 2.67 and 2 at 2.72 Å) and 6 Y (4 at 3.08 and 2 at 3.20 Å) [icosahedron]"}, "lowest_mixture_of_other_formulas": [{"formula": "YRu", "space_group": "Pm-3m", "share_of_atoms": 0.667, "formation_energy_eV_per_atom": -0.287, "structure_is_by_analogy": true}, {"formula": "Ru", "share_of_atoms": 0.333}], "energy_above_that_mixture_meV_per_atom": -123}, "measured": ["Measured: band gap 0 eV (C14, a metal, no gap)."], "structure": {"cell": {"a": 5.223, "c": 8.951}, "sites": [["Y", "4f", "1/3", "2/3", 0.0677], ["Ru", "2a", 0, 0, 0], ["Ru", "6h", 0.8296, 0.6592, 0.25]], "relaxed_in": "r²SCAN", "before_relaxation": {"source": "a calculated one from the Materials Project", "space_group": "P6_3/mmc", "cell": {"a": 5.231, "c": 8.948}, "sites": [["Y", "4f", "1/3", "2/3", 0.0675], ["Ru", "2a", 0, 0, 0], ["Ru", "6h", 0.8298, 0.6596, 0.25]]}}, "notes_on_the_results": {"notes": ["Learned potentials relaxed some other structures of this formula and put them higher, and DFT didn't calculate them, so one may still be lower. The nearest is in space group Fd-3m, and is estimated to lie about 30 meV per atom higher.", "The relaxed crystal is itself among the listed phases, one from the Materials Project, and the Materials Project or the COD lists a sample in its space group.", "The magnetic order is undecided, since the lowest states are too close to rank with confidence. DFT often gives a metal weak moments that the real one lacks, so this one's may not be real."]}, "run_times": {"relaxation_and_ground_state": ["r²SCAN single point, 9 runs (12 atoms): from 9 s (75 k-points, spin-polarised) to 68 s (320 k-points, spin-polarised, light settings) on 4 vCPUs (AMD EPYC), summing to 3.5 min.", "r²SCAN single point, 3 runs (12 atoms, spin-polarised): from 14 s (600 k-points) to 30 s (320 k-points, light settings) on 16 vCPUs (AMD EPYC), summing to 66 s.", "r²SCAN relaxation, 4 runs (12 atoms): from 18 s (245 k-points, spin-polarised, 5 steps) to 34 s (600 k-points, spin-polarised, 4 steps) on 16 vCPUs (AMD EPYC), summing to 89 s.", "r²SCAN single point with band energies (12 atoms, 600 k-points, bands at 125 k-points, spin-polarised): 25 s on 16 vCPUs (AMD EPYC).", "Together these used 62 vCPU-minutes."]}}